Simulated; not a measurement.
{"formula": "Te2O3F3", "space_group": "R-3", "property": "refractive index and optical absorption", "method": {"name": "r²SCAN+rVV10 by independent particles, moved to HSE06's gap, without excitons, local fields, phonons or spin–orbit coupling", "program": "dft", "known_error": "In our tests on 54 crystals with direct gaps over 1.2 eV, it missed the refractive index measured below the gap by 3% on average, while Abbe numbers were about a quarter too high, and absorption near the edge was often only half the measured."}, "notes": ["Local fields would lower the index and the absorption most for light polarised perpendicular to its layers. In our tests on four layered semiconductors, that index less the one within the layers was 0.2 to 0.6 too high, so a large birefringence may be half the real one, and a small one many times too small or of the wrong sign. If p, d or f levels of Te form a band edge, spin–orbit coupling mixes them, which can brighten a weak or forbidden transition, though not one that parity forbids.", "The onsets share the error of HSE06's gap. In our tests on 150 semiconductors to which it gave 1 to 4 eV, HSE06 missed the measured gap by 0.3 eV on average, and was up to about 1 eV too narrow in ionic ones.", "Coordinates of k are in the reciprocal axes of the conventional cell.", "The remaining notes are on the crystal's structure and ground state.", "The gap in r²SCAN+rVV10 is typically 20 to 30% too narrow, by our tests."], "caution": "The crystal's structure or ground state is in some doubt; see the notes after the results.", "structure": {"cell": {"a": 10.44, "c": 15.174}, "sites": [["Te", "6c", 0, 0, 0.1663], ["Te", "18f", 0.0379, 0.5019, 0.2455], ["O", "18f", 0.0347, 0.1698, 0.1], ["O", "18f", 0.0535, 0.2554, 0.4633], ["F", "18f", 0.0192, 0.1474, 0.7564], ["F", "18f", 0.0455, 0.3233, 0.9339]], "relaxed_in": "r²SCAN+rVV10", "starting_structure": "a calculated one from the Alexandria database"}, "values": {"refractive_index_at_long_wavelengths": 1.87, "electronic_permittivity": 3.5, "refractive_index_at_589_nm": 1.92, "refractive_index_at_589_nm_by_polarisation": {"across c": 1.97, "along c": 1.84}, "birefringence_at_long_wavelengths": 0.109, "birefringence_at_589_nm": 0.131, "abbe_number": 22, "onset_of_direct_absorption_at_1_per_μm_eV": 3.88, "onset_above_band_gap_eV": 0.11, "onset_of_direct_absorption_at_10_per_μm_eV": 4.1, "direct_absorption_at_589_nm_per_μm": 0, "efficiency_of_an_ideal_solar_cell_0.5_μm_thick_by_direct_absorption_percent": 0.1}, "ground_state": {"method": "r²SCAN+rVV10", "program": "dft", "energy_above_hull_meV_per_atom": 75, "magnetic_order": "none"}, "notes_on_the_results": {"notes": ["Every transition is moved up by 0.86 eV, which makes the least direct gap 3.87 eV, as in HSE06. The band gap in HSE06 is 3.78 eV, and without phonons nothing is absorbed between the two.", "The transition across r²SCAN+rVV10's least direct gap, at a point near k = (0, 0, 1.29), is weak: its Kane energy 2|p|²/m is 0.09 eV, as a mean over polarisations (0.00 across c and 0.27 along c). The first transition at that point whose mean Kane energy is 1 eV or more lies 0.34 eV higher.", "The polarisations' onsets lie close together: their spread, from where one reaches 1 per μm to where all do, is 0.04 eV.", "Up to 11 eV, the mean ε₂, smoothed by 0.1 eV, has 5 peaks, of which the lowest in energy and the most prominent are 2.5 at 4.3 eV, 5.2 at 7.1 eV, 3.2 at 9.0 eV and 3.9 at 10.6 eV.", "The remaining notes are on the crystal's structure and ground state.", "The crystal's relaxation moved far from the starting structure."]}, "run_times": {"this_property": ["HSE06 single point with band energies (32 atoms, 3×3×3 k-mesh, bands at 5 k-points): 53 s on 16 vCPUs (AMD EPYC).", "r²SCAN+rVV10 single point with independent-particle optics (32 atoms, 50 k-points, 242 bands, k·p interpolation between the k-points): 37 s on 16 vCPUs (AMD EPYC).", "r²SCAN+rVV10 single point with independent-particle optics (32 atoms, 50 k-points, 1 k-point for the optics, 52 empty bands): 19 s on 16 vCPUs (AMD EPYC).", "Together these used 29 vCPU-minutes."]}}